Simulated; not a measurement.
{"formula": "Mn(BF4)2", "space_group": "Pnma", "property": "refractive index and optical absorption", "method": {"name": "r²SCAN+U by independent particles, moved to HSE06's gap, without excitons, local fields, phonons or spin–orbit coupling", "program": "dft", "known_error": "We have no test on magnets, and in our tests on 54 other crystals with direct gaps over 1.2 eV, it missed the refractive index measured below the gap by 3% on average."}, "notes": ["In a magnet one shift for all transitions is crude, and those within an ion's own shell, which colour many such crystals, are missing.", "The onsets share the error of HSE06's gap. We have no test on such salts of divalent manganese, and in our tests on ten ionic halides without moments, to which it gave 4 to 6 eV, HSE06 was 1.1 to 2.6 eV narrower than the measured band gap.", "The remaining notes are on the crystal's structure and ground state.", "In our tests on five chlorides and bromides, the gap in r²SCAN with a U was up to 1.5 eV too narrow. We have tested no fluoride, whose gap may be several eV too narrow.", "r²SCAN+U can choose the wrong magnetic order, or give one to a crystal that really has none."], "caution": "The crystal's structure or ground state is in some doubt; see the notes after the results.", "structure": {"cell": {"a": 8.531, "b": 5.458, "c": 10.835}, "sites": [["Mn", "4c", 0.2464, 0.25, 0.1078], ["B", "4c", 0.1495, 0.25, 0.4097], ["B", "4c", 0.5002, 0.25, 0.6563], ["F", "4c", 0.0648, 0.25, 0.9634], ["F", "4c", 0.1118, 0.25, 0.7542], ["F", "4c", 0.2616, 0.25, 0.3154], ["F", "4c", 0.4977, 0.25, 0.1407], ["F", "8d", 0.0971, 0.5409, 0.1672], ["F", "8d", 0.1682, 0.0398, 0.4824]], "relaxed_in": "r²SCAN+U (U = 1.7 eV on Mn)", "starting_structure": "a measured one from the Crystallography Open Database"}, "values": {"refractive_index_at_long_wavelengths": 1.38, "electronic_permittivity": 1.91, "refractive_index_at_589_nm": 1.38, "refractive_index_at_589_nm_by_polarisation": {"along a": 1.39, "along b": 1.38, "along c": 1.38}, "birefringence_at_long_wavelengths": 0.002, "birefringence_at_589_nm": 0.003, "abbe_number": 130, "onset_of_direct_absorption_at_1_per_μm_eV": 8.56, "onset_above_band_gap_eV": 0.72, "onset_of_direct_absorption_at_10_per_μm_eV": 9.79, "direct_absorption_at_589_nm_per_μm": 0, "efficiency_of_an_ideal_solar_cell_0.5_μm_thick_by_direct_absorption_percent": 0.0}, "ground_state": {"method": "r²SCAN+U", "program": "dft", "energy_above_hull_meV_per_atom": 0, "magnetic_order": "antiferromagnetic", "kind_of_order_is_decided_in_this_method": false}, "notes_on_the_results": {"notes": ["Every transition is moved up by 1.25 eV, which makes the least direct gap 7.84 eV, as in HSE06. That is also its band gap.", "The transition across r²SCAN+U's least direct gap, at Γ, is forbidden or nearly so: its Kane energy 2|p|²/m is under 0.01 eV. The first transition at that point whose mean Kane energy is 1 eV or more lies 2.76 eV higher.", "Direct absorption that is under 1 per μm, but can still matter in a thick piece, begins at the least direct gap of 7.84 eV.", "Some polarisation reaches 1 per μm at 8.48 eV, and at 8.57 eV all of them do, a spread of 0.09 eV. By axis, it is first reached at 8.48 eV along a, 8.57 eV along b and 8.57 eV along c. In between, the strongest absorption falls back to 0.94 per μm, at 8.51 eV.", "Up to 15 eV, the mean ε₂, smoothed, has peaks of 0.76 at 11.0 eV and 1.4 at 14.3 eV.", "The remaining notes are on the crystal's structure and ground state.", "The magnetic order is undecided, since the lowest states are too close to rank with confidence.", "The gap depends on the order: in r²SCAN+U and on the same k-points, another state, with a net moment of 2.5 μB per formula unit, has a gap that is 0.05 eV narrower."]}, "run_times": {"this_property": ["HSE06 single point with band energies (44 atoms, 18 k-points, bands at 6 k-points, spin-polarised): 1.7 min on 32 vCPUs (AMD EPYC).", "r²SCAN+U single point with independent-particle optics, 2 runs (44 atoms, 90 k-points, spin-polarised): 2.2 min (1 k-point for the optics, 108 empty bands) and 37 min (151 empty bands) on 16 vCPUs (AMD EPYC).", "Together these used 11 vCPU-hours."]}}